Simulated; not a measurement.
{"formula": "ZrO2", "space_group": "Pca2_1", "property": "a dopant's or impurity's charge states, levels and formation energy", "of": {"defect": "B on Zr's site"}, "series": ["Guests on Zr's site in ZrO2 (Pca2_1)", "B on Zr's site in different crystals"], "results": {"r²SCAN": {"method": {"name": "r²SCAN supercell at one k-point, searched from several starting structures in PBEsol, corrected for its size, and set against HSE06's band edges, with the energies of the states that are stable or nearly so from a larger supercell of 192 atoms", "program": "VASP 6.6.1 for the supercells and the alignment of the band edges, and our DFT code for the host's permittivities, gap in HSE06 and competing phases, with our own scripts for the search, the relaxations and the size correction", "known_error": "As it's run here, 23 levels of single acceptors were 0.20 eV from measured ones on average, or 48% of their mean depth, and mostly too deep. It gave no value for 1 more, which may be the harder ones. The tests of the method as it's run here weren't blind: the calculation, and our rules for which values count, were refined after results on those cases had been seen, though nothing was fitted to them. With earlier builds and no larger supercell, a blind test missed our pass mark on 15 acceptors, whose depths were 0.20 eV from measured ones on average (75% of the mean depth), and mostly too large. Formation energies were checked only for 8 interstitial 3d metals in Si, and were 0.43 eV (16%) from measured ones on average, and mostly too low.", "formation_energies": "They are VASP's, all lowered by 0.07 eV, which is our DFT code's difference from it on single points at a charge of −1, each with its own elements. That is because VASP's PAW files here are lighter."}, "values": {"host_band_gap_in_HSE06_eV": 5.5, "stable_charges": [3, 2, 1, -1], "transition_levels": [{"charges": "+3/+2", "above_valence_band_eV": 0.5, "below_conduction_band_eV": 5.0}, {"charges": "+2/+1", "above_valence_band_eV": 0.83, "below_conduction_band_eV": 4.67}, {"charges": "+1/-1", "above_valence_band_eV": 1.16, "below_conduction_band_eV": 4.33}], "formation_energy_with_fermi_level_at_valence_band_top_eV": {"+3": 4.7, "+2": 5.19, "+1": 6.02, "-1": 8.35}, "formation_energy_with_fermi_level_in_mid_gap_eV": 5.6, "growth_for_these_energies": {"chemical_potentials_from_elements_at_0_K_eV": {"B": 0.0, "Zr": 0.0}}, "unpaired_electrons": {"+3": 0, "+2": 1, "+1": 0, "-1": 0}, "further_charges_may_be_stable": true}, "bader_charges": {"method": "Bader's partition of r²SCAN's density in our DFT code, on VASP's structures and spins, in units of e. They are usually much smaller than formal charges.", "by_the_cell's_charge": {"+3": {"guest": 2.42, "atom_that_it_replaces": 2.69, "nearest_neighbours": [{"element": "O", "count": 3, "mean_charge": -1.53, "in_the_perfect_crystal": -1.35}]}, "+2": {"guest": 2.42, "atom_that_it_replaces": 2.69, "nearest_neighbours": [{"element": "O", "count": 4, "mean_charge": -1.21, "in_the_perfect_crystal": -1.35}]}, "+1": {"guest": 2.42, "atom_that_it_replaces": 2.69, "nearest_neighbours": [{"element": "O", "count": 4, "mean_charge": -1.3, "in_the_perfect_crystal": -1.35}]}, "−1": {"guest": 2.41, "atom_that_it_replaces": 2.69, "nearest_neighbours": [{"element": "O", "count": 3, "mean_charge": -1.53, "in_the_perfect_crystal": -1.34}]}}}, "second_code": {"method": "Our DFT code repeated the stable states in r²SCAN as single points on VASP's structures and spins, with its own PAW files and its own energies of the elements. It then searched each for a lower electronic state, with the spin free and the atoms held. The structures, the band edges, any change in a larger supercell and any hydrogen-like estimate are taken from the first calculation, so those aren't checked.", "levels_above_valence_band": {"(+3/+2)": {"VASP_eV": 0.5, "dft_eV": 0.52, "difference_as_percent_of_the_gap": 0.5}, "(+2/+1)": {"VASP_eV": 0.83, "dft_eV": 0.88, "difference_as_percent_of_the_gap": 0.9}, "(+1/−1)": {"VASP_eV": 1.16, "dft_eV": 1.17, "difference_as_percent_of_the_gap": 0.1}}, "formation_energy_from_the_elements_in_mid_gap": {"VASP_eV": 5.67, "dft_eV": 5.6, "difference_as_percent": -1.2}, "search_by_charge": {"+3": "It found no state more than 0.05 eV lower.", "+2": "It found no state more than 0.05 eV lower.", "+1": "It found no state more than 0.05 eV lower.", "−1": "It found no state more than 0.05 eV lower."}}, "g0w0": {"method": "Our DFT code ran G₀W₀ from r²SCAN, without spin–orbit coupling, on the host's own cell, with a k-mesh of 3×3×3, and on the defect's closed shells, with the supercell's 96 sites and one k-point. A closed shell's quasiparticle gives the level with the atoms held, and our own code corrects that for the cell's size, taking its charge as a point. VASP's energy of the relaxation that follows is added where an electron leaves, and subtracted where one arrives. A level that takes several electrons at once is the mean of its steps. These levels weren't converged in the cell's size or checked against measurements, and a d or f level can depend strongly on the functional from which G₀W₀ starts.", "host's_gap_eV": 5.74, "levels": {"(+3/+2)": {"r²SCAN's_level_as_percent_of_HSE06's_gap": 9, "G₀W₀'s_level_above_its_valence_band_eV": 0.89, "as_percent_of_its_gap": 15, "steps": [{"from_charge": 3, "to_charge": 2, "G₀W₀'s_level_with_the_atoms_held_eV": 4.81, "r²SCAN's_relaxation_energy_eV": 3.79, "change_in_a_larger_supercell_eV": -0.14}]}, "(+2/+1)": {"r²SCAN's_level_as_percent_of_HSE06's_gap": 15, "as_percent_of_its_gap": 6, "steps": [{"from_charge": 1, "to_charge": 2, "G₀W₀'s_level_with_the_atoms_held_eV": -0.12, "change_in_a_larger_supercell_eV": -0.03}]}, "(+1/−1)": {"r²SCAN's_level_as_percent_of_HSE06's_gap": 21, "no_value_in_G₀W₀": "Some of the charge went to a band."}}}}, "HSE06": {"method": {"name": "HSE06 supercell at one k-point, with the atoms relaxed from where r²SCAN left them after a search in PBEsol, and corrected for its size, with r²SCAN's changes of energy in a larger supercell of 192 atoms", "program": "Our DFT code, after the semilocal runs in VASP 6.6.1, with our own scripts for the search, the relaxations and the size correction", "known_error": "As it's run here, 22 levels of single acceptors were 0.12 eV from measured ones on average, or 29% of their mean depth. It gave no value for 2 more, which may be the harder ones. The tests of the method as it's run here weren't blind: the calculation, and our rules for which values count, were refined after results on those cases had been seen, though nothing was fitted to them."}, "values": {"host_band_gap_eV": 5.53, "stable_charges": [2, 1, -1], "further_charges_may_be_stable": true, "transition_levels": [{"charges": "+2/+1", "above_valence_band_eV": 0.93, "below_conduction_band_eV": 4.6}, {"charges": "+1/-1", "above_valence_band_eV": 1.28, "below_conduction_band_eV": 4.24}]}}, "DD-RSH-CAM": {"method": {"name": "DD-RSH-CAM supercell at one k-point, with the atoms relaxed from where r²SCAN left them after a search in PBEsol, and corrected for its size, with r²SCAN's changes of energy in a larger supercell of 192 atoms", "program": "Our DFT code, after the semilocal runs in VASP 6.6.1, with our own scripts for the search, the relaxations and the size correction", "known_error": "As it's run here, 20 levels of single acceptors were 0.53 eV from measured ones on average, or 122% of their mean depth, and mostly too deep. We count that as a miss. It gave no value for 4 more, which may be the harder ones. The tests of the method as it's run here weren't blind: the calculation, and our rules for which values count, were refined after results on those cases had been seen, though nothing was fitted to them."}, "values": {"host_band_gap_eV": 6.48, "stable_charges": [2, 1, -1], "further_charges_may_be_stable": true, "transition_levels": [{"charges": "+2/+1", "above_valence_band_eV": 1.69, "below_conduction_band_eV": 4.79}, {"charges": "+1/-1", "above_valence_band_eV": 1.9, "below_conduction_band_eV": 4.58}]}}}, "formation_energy_from_the_elements_in_mid_gap": {"about": "The guest comes from its element at 0 K, and any atom that it replaces returns to its own, so no compound limits their chemical potentials. The Fermi level is in the middle of HSE06's gap, and each method has its own lowest charge there. The elements have r²SCAN's structures and magnetic orders in each method, but for weak moments and moves worth under 0.05 eV, and any change that r²SCAN found in a larger supercell is added in each. Unless it's noted otherwise, the r²SCAN and rev-vdW-DF2 values are VASP's, shifted by our DFT code's difference from it on single points in r²SCAN. The HSE06 value comes from the same code and supercells as its levels, with no dispersion forces. The rev-vdW-DF2 value comes from single points in VASP on r²SCAN's structures and spins, at each charge within 0.5 eV of the lowest in r²SCAN. HSE06's and rev-vdW-DF2's formation energies haven't been checked against measurements. HSE06's value rests on elemental Zr, and a hybrid is poorly suited to a metal with partly filled d bands.", "r²SCAN": {"program": "VASP, shifted towards our DFT code", "charge": -1, "energy_eV": 5.6}, "HSE06": {"program": "our DFT code", "charge": -1, "energy_eV": 5.42, "by_charge_with_fermi_level_at_valence_band_top_eV": {"+2": 4.68, "+1": 5.61, "−1": 8.18}}, "rev-vdW-DF2": {"program": "VASP, shifted towards our DFT code", "charge": -1, "energy_eV": 5.23}, "agreement": {"on_the_sign": "they agree", "spread_eV": 0.37, "spread_as_percent_of_the_mean_size": 7}}, "explaining_quantities": {"about": "These are for the first supercell, and the charges that came out stable, except those whose energy is only an estimate. Each functional relaxes from the last one's structure, and stops once it's predicted to gain under 8 meV more (16 in r²SCAN, after its first step), so distances may be a few hundredths of an Å off its own minimum, or still the last one's. One k-point can split bonds that should be equal, by as much as 6% for a soft centre in a narrow gap, and so a splitting of that size doesn't show a real distortion. A guest's move off its site may be false too. Orbitals are Kohn–Sham ones at the supercell's one k-point, which misses the band edges, and count from that functional's own valence-band top with no correction for the cell's charge, so they aren't transition levels. The nearest atoms needn't all be bonded.", "host_band_edges_on_r²SCAN's_structure_with_the_mean_potentials_aligned": {"r²SCAN": {"valence_band_top_eV": 0.0, "conduction_band_bottom_eV": 4.39}, "HSE06": {"valence_band_top_eV": -0.73, "conduction_band_bottom_eV": 4.77}}, "host_static_permittivity_in_r²SCAN_principal_values": [21.9, 27.6, 28.1], "r²SCAN": {"moments_and_shares": "within VASP's atomic spheres", "nearest_atoms_of_the_replaced_atom_Å": {"O": [2.04, 2.13, 2.14, 2.16, 2.16, 2.26, 2.26]}, "by_charge": {"+3": {"nearest_atoms_Å": {"O": [1.37, 1.42, 2.73, 2.93], "Zr": [2.86, 3.07]}, "guest_off_its_site_Å": 1.21, "largest_move_of_a_host_atom_Å": 1.16, "the_cell's_moment_μB": 0, "highest_filled_orbital": {"eV": -0.01, "percent_on_the_guest": 0}, "lowest_empty_orbital": {"eV": 3.58, "percent_on_the_guest": 0}}, "+2": {"nearest_atoms_Å": {"O": [1.44, 1.46, 1.48, 1.6, 2.42], "Zr": [2.71, 2.76]}, "guest_off_its_site_Å": 1.11, "largest_move_of_a_host_atom_Å": 1.61, "the_cell's_moment_μB": 1, "moment_on_the_guest_μB": -0.01, "highest_filled_orbital": {"eV": -0.04, "percent_on_the_guest": 0}, "lowest_empty_orbital": {"eV": 0.44, "percent_on_the_guest": 0}}, "+1": {"no_atom_moved_in_this_functional": true, "nearest_atoms_Å": {"O": [1.48, 1.48, 1.51, 1.53, 2.41], "Zr": [2.78, 2.78]}, "guest_off_its_site_Å": 1.0, "largest_move_of_a_host_atom_Å": 1.57, "the_cell's_moment_μB": 0, "highest_filled_orbital": {"eV": 0.27, "percent_on_the_guest": 0}, "lowest_empty_orbital": {"eV": 4.26, "percent_on_the_guest": 1}}, "-1": {"nearest_atoms_Å": {"O": [1.37, 1.4, 2.93, 2.96], "Zr": [2.82, 3.04]}, "guest_off_its_site_Å": 1.25, "largest_move_of_a_host_atom_Å": 0.36, "the_cell's_moment_μB": 0, "highest_filled_orbital": {"eV": -0.01, "percent_on_the_guest": 0}, "lowest_empty_orbital": {"eV": 4.36, "percent_on_the_guest": 1}}}}, "HSE06": {"moments_and_shares": "Hirshfeld's and Voronoi's, in our DFT code", "nearest_atoms_of_the_replaced_atom_Å": {"O": [2.04, 2.13, 2.13, 2.15, 2.16, 2.26, 2.29]}, "by_charge": {"+3": {"is_settled": false, "nearest_atoms_Å": {"O": [1.35, 1.43, 2.75, 2.93], "Zr": [2.84, 3.05]}, "guest_off_its_site_Å": 1.23, "largest_move_of_a_host_atom_Å": 1.16, "the_cell's_moment_μB": 0, "highest_filled_orbital": {"eV": 0.0, "percent_on_the_guest": 0}, "lowest_empty_orbital": {"eV": 5.13, "percent_on_the_guest": 0}}, "+2": {"nearest_atoms_Å": {"O": [1.42, 1.43, 1.46, 1.63, 2.39], "Zr": [2.7, 2.73]}, "guest_off_its_site_Å": 1.15, "largest_move_of_a_host_atom_Å": 1.63, "the_cell's_moment_μB": 1, "moment_on_the_guest_μB": 0.01, "highest_filled_orbital": {"eV": -0.04, "percent_on_the_guest": 0}, "lowest_empty_orbital": {"eV": 2.2, "percent_on_the_guest": 1}}, "+1": {"nearest_atoms_Å": {"O": [1.47, 1.48, 1.51, 1.53, 2.41], "Zr": [2.76, 2.78]}, "guest_off_its_site_Å": 1.0, "largest_move_of_a_host_atom_Å": 1.59, "the_cell's_moment_μB": 0, "highest_filled_orbital": {"eV": 0.23, "percent_on_the_guest": 1}, "lowest_empty_orbital": {"eV": 5.49, "percent_on_the_guest": 0}}, "-1": {"nearest_atoms_Å": {"O": [1.37, 1.38, 1.4, 2.93, 2.96], "Zr": [2.81, 3.05]}, "guest_off_its_site_Å": 1.27, "largest_move_of_a_host_atom_Å": 0.38, "the_cell's_moment_μB": 0, "highest_filled_orbital": {"eV": -0.03, "percent_on_the_guest": 0}, "lowest_empty_orbital": {"eV": 5.51, "percent_on_the_guest": 1}}}}, "DD-RSH-CAM": {"moments_and_shares": "Hirshfeld's and Voronoi's, in our DFT code", "nearest_atoms_of_the_replaced_atom_Å": {"O": [2.04, 2.12, 2.12, 2.13, 2.17, 2.26, 2.32]}, "by_charge": {"+3": {"is_settled": false, "nearest_atoms_Å": {"O": [1.34, 1.4, 1.42, 2.77, 2.91], "Zr": [2.83, 3.04]}, "guest_off_its_site_Å": 1.24, "largest_move_of_a_host_atom_Å": 1.18, "the_cell's_moment_μB": 0, "highest_filled_orbital": {"eV": 0.01, "percent_on_the_guest": 0}, "lowest_empty_orbital": {"eV": 6.22, "percent_on_the_guest": 0}}, "+2": {"nearest_atoms_Å": {"O": [1.42, 1.45, 1.65, 2.42], "Zr": [2.7, 2.7]}, "guest_off_its_site_Å": 1.17, "largest_move_of_a_host_atom_Å": 1.68, "the_cell's_moment_μB": 1, "moment_on_the_guest_μB": 0.01, "highest_filled_orbital": {"eV": -0.03, "percent_on_the_guest": 0}, "lowest_empty_orbital": {"eV": 3.7, "percent_on_the_guest": 1}}, "+1": {"nearest_atoms_Å": {"O": [1.46, 1.47, 1.51, 1.52, 2.41], "Zr": [2.74, 2.79]}, "guest_off_its_site_Å": 1.01, "largest_move_of_a_host_atom_Å": 1.62, "the_cell's_moment_μB": 0, "highest_filled_orbital": {"eV": 0.24, "percent_on_the_guest": 1}, "lowest_empty_orbital": {"eV": 6.46, "percent_on_the_guest": 0}}, "-1": {"nearest_atoms_Å": {"O": [1.36, 1.37, 1.4, 2.91, 2.98], "Zr": [2.79, 3.05]}, "guest_off_its_site_Å": 1.3, "largest_move_of_a_host_atom_Å": 0.4, "the_cell's_moment_μB": 0, "highest_filled_orbital": {"eV": -0.04, "percent_on_the_guest": 0}, "lowest_empty_orbital": {"eV": 6.48, "percent_on_the_guest": 1}}}}}, "structure": {"host": {"relaxed_in": "r²SCAN", "relaxed_by": "our DFT code", "cell": {"a": 5.286, "b": 5.072, "c": 5.097}, "sites": [["Zr", "4a", 0.0306, 0.2335, 0], ["O", "4a", 0.1342, 0.4323, 0.3583], ["O", "4a", 0.2294, 0.9637, 0.7512]], "starting_structure": "a calculated one from the Materials Project"}, "defect_in_r²SCAN": {"supercell_vectors_Å": [[10.572, 0.0, 0.0], [5.286, -10.144, 0.0], [5.286, 0.0, -10.195]], "the_16_nearest_atoms_from_the_guest_by_charge_Å": {"+3": [["O", 0.26, 1.32, -0.27], ["O", -0.19, -0.68, 1.22], ["O", -0.38, -0.86, -1.06], ["O", -2.45, 1.02, -0.63], ["Zr", -1.45, -2.46, 0.14], ["O", -0.89, 1.78, 2.15], ["Zr", -1.82, 0.02, -2.47], ["Zr", -1.52, 2.68, 0.25], ["O", 2.47, -1.43, -1.21], ["O", 2.51, -1.33, 1.45], ["Zr", -1.83, 0.06, 2.71], ["O", 0.36, -3.3, -0.51], ["Zr", 0.96, -2.29, -2.34], ["O", -2.81, -1.37, 1.41], ["O", -2.95, -1.48, -1.16], ["Zr", 0.96, -2.24, 2.6]], "+2": [["O", -1.27, -0.66, 0.16], ["O", 0.33, 1.05, 0.95], ["O", 1.08, -1.01, 0.14], ["O", 0.17, 0.85, -1.34], ["O", 1.51, 1.04, -1.59], ["Zr", -0.43, -2.23, 1.49], ["Zr", 2.3, 0.19, 1.52], ["O", -2.16, 1.91, 0.68], ["O", 1.16, -1.41, -2.5], ["O", 0.98, -1.2, 2.72], ["O", -1.81, -0.94, -2.46], ["O", -1.7, -0.81, 2.72], ["Zr", -0.48, 2.96, 1.52], ["Zr", -3.05, 0.22, 1.45], ["Zr", 2.53, -2.17, -1.13], ["O", 3.04, 1.91, 0.76]], "+1": [["O", 0.34, 0.96, 1.08], ["O", -1.28, -0.72, 0.23], ["O", 0.1, 0.74, -1.32], ["O", 1.07, -1.08, 0.21], ["O", 1.54, 0.99, -1.58], ["Zr", 2.27, 0.1, 1.6], ["Zr", -0.43, -2.27, 1.55], ["O", -2.18, 1.83, 0.8], ["O", 1.16, -1.56, -2.41], ["O", -1.86, -1.09, -2.4], ["O", 0.98, -1.3, 2.82], ["Zr", -0.48, 2.84, 1.61], ["O", -1.7, -0.89, 2.8], ["Zr", -3.05, 0.12, 1.53], ["Zr", 2.51, -2.26, -1.03], ["O", 3.04, 1.81, 0.88]], "-1": [["O", -1.09, 0.49, -0.66], ["O", 0.11, -0.06, 1.4], ["O", 1.21, -0.13, -0.71], ["Zr", 2.32, 1.6, -0.07], ["O", 0.67, 2.52, -1.35], ["O", 0.89, 2.55, 1.2], ["Zr", -0.75, 1.56, 2.5], ["O", 0.9, -2.64, 1.26], ["O", -2.52, 0.56, 1.8], ["Zr", -0.7, 1.53, -2.66], ["O", -1.92, -2.22, 1.23], ["O", 0.81, -2.72, -1.48], ["Zr", 1.88, -1.22, 2.39], ["O", 2.79, 0.49, 1.71], ["O", 0.14, -0.17, -3.37], ["Zr", -3.04, 1.49, -0.04]]}}}, "notes": {"on all the methods": ["Charges from +3 to −1 were calculated, in a supercell of 96 atoms whose images lie 10.6 Å apart. There, at one mean-value k-point, away from Γ, VASP relaxed 122 defect structures with PBEsol, and then, with r²SCAN, the best at each charge that the defect held. A relaxation stops, often at its first step in the second functional, once it is predicted to gain under 4 meV more in the first or 8 meV in the second (16 after its first step), and that gain is counted. One that runs out of steps may have up to 50 meV left. The size correction (after Kumagai and Oba) uses a static permittivity of 22 to 28 by axis. Of the structures in PBEsol, 60 began from random distortions, at charges of +3, +2, +1, 0 and −1, and five of these came to no usable end. Where PBEsol left other forms near the best there, the lowest few were relaxed in r²SCAN too. Last, ten in PBEsol began from the best structure of a nearby charge. That stage found no clearly lower state that is counted. Since the first supercell's size can decide between close structures, one more of them, at a charge of +3, was relaxed in r²SCAN in a larger one too. No clearly lower state came of that.", "This B has no valence electron left to give once the defect's charge is −1, so at +1 and +3 the further holes are on the host's atoms.", "Only the nearest neighbours are listed, so longer bonds may be left out.", "Every value leaves out spin–orbit coupling, which in r²SCAN hardly changes the host's gap.", "The host was relaxed with its symmetry kept. On a coarser k-mesh that both codes took, VASP's gap with the supercell's PAW files differs from our DFT code's in HSE06 by +0.004 eV (+0.1%), and in DD-RSH-CAM by +0.013 eV (+0.2%).", "DD-RSH-CAM's share of exact exchange comes from the electronic permittivity in r²SCAN, and wasn't made self-consistent. Fitted to the screening in the random-phase approximation on r²SCAN's bands, its inverse range is 1.49 Å⁻¹.", "The search can still miss a lower structure. In 91 settled defects of a random sample, twelve further random starting structures at each charge that they held lowered the least energy at some Fermi level by over 0.1 eV in 11, in r²SCAN's first supercell. The median of those falls was 0.4 eV (17% of the gap), and the largest 1.9 eV. Counting unstable charges too, 27 of 424 states fell by over 0.1 eV. This record's values include no such further random structures.", "To scale any error here, 0.1 eV is 1.8% of this crystal's gap in HSE06. The tests and other runs of ours that the methods' notes cite mostly used earlier builds of the programs."], "on r²SCAN": ["Aligned by the mean electrostatic potential, HSE06's valence-band top lies 0.73 eV below r²SCAN's, and its conduction-band bottom 0.38 eV above r²SCAN's, whose gap is 4.39 eV with the supercell's settings. Unless it is said below, a deep level stays put while those edges move, so its depth changes by that edge's shift.", "With r²SCAN, VASP also relaxed the states that are stable or nearly so in a larger supercell, of 192 atoms whose images lie 14.4 Å apart, and corrected them likewise. That changed their energies by +0.19 eV at +3, +0.05 eV at +2, +0.02 eV at +1, −0.02 eV at 0, −0.02 eV at 0 with the hole trapped and 0.00 eV at −1. The results include those changes, while the structures and the relaxation that follows a capture are the first cell's. Any other charge takes the change of the nearest one that was repeated without a trapped carrier. Counting from the valence-band top, the first cell alone gave (+3/+2) at 0.64 eV; (+2/+1) at 0.86 eV; (+1/−1) at 1.18 eV. A still larger cell might move (+3/+2) by up to as much again, either way.", "The level (+1/−1) takes more than one electron at once (negative U), and there the charge 0 lies 0.11 eV higher with its hole self-trapped (and its self-interaction taken out).", "At a charge of +1, it has 4 O at 1.48 to 1.53 Å, where Zr had 7 O at 2.04 to 2.27 Å (of which 3 O are now 2.41 to 3.22 Å away), and lies 1.0 Å off the site, and one O atom has moved 1.6 Å towards the defect's site, and two O have formed a bond of 1.48 Å. At a charge of +2, with one unpaired electron and 73% of the atoms' spin on two O, it has 4 O at 1.44 to 1.60 Å, where Zr had 7 O at 2.04 to 2.27 Å (of which 3 O are now 2.42 to 3.20 Å away), and lies 1.1 Å off the site, and one O atom has moved 1.6 Å towards the defect's site, and two O have formed a bond of 1.37 Å. At a charge of +3, it has 3 O at 1.37 to 1.42 Å, where Zr had 7 O at 2.04 to 2.27 Å (of which 4 O are now 3.10 to 4.08 Å away), and lies 1.2 Å off the site, and 2 O atoms have moved 0.9 to 1.2 Å away from the defect's site, and two O have formed a bond of 1.47 Å.", "The following capture's numbers are only for information, and aren't settled, since one of its two states is never stable. At a charge of 0 the defect can capture an electron from the conduction-band bottom, which frees 4.45 eV. The atoms then move, by 2.4 amu^½ Å in mass-weighted distance, and give 1.19 eV to phonons, so the emission peaks at 3.26 eV. Of that relaxation, 0.29 eV is the correction for the cell's size, mostly for the ions' polarisation beyond it. The motion and its forces are only those within the cell. By the forces that set off that motion, the phonons' mean energy is 60 meV, and so the Huang–Rhys factor is 20. That makes the band 0.63 eV wide at half its height in the cold, and 0.69 eV at 300 K. The two states' parabolas cross 2.2 eV up, which is the classical barrier to capture without light. Any error in HSE06's gap passes into these energies. This capture is at the level (0/−1), 1.05 eV above the valence-band top and 4.45 eV below the conduction-band bottom. That isn't among the levels above, since the state at a charge of 0 misses being stable by 0.11 eV where it comes nearest. In that state the hole traps itself. 64% of its orbital is on one O, with 18% on another O nearby. The first O's 3 bonds to Zr, of 2.06 to 2.15 Å, lengthen by between 0.05 and 0.17 Å.", "With the Fermi level at the valence-band top, the formation energy is 7.30 eV at a charge of 0. By these runs that charge is never stable.", "The level (+3/+2) lies inside r²SCAN's own valence band, and would leave the gap if it moved with that edge to HSE06's. By this method, the last hole at a charge of +3 is bound hardly more deeply, if at all, than one that traps itself in the perfect crystal, which gains 0.52 eV with its self-interaction avoided. So it may belong or pass to the host, and that charge may not be stable. HSE06 often makes so wide a gap too narrow, by a few tenths of an eV or, in the widest, by over 2 eV, so levels may lie further from one edge or both than is given, and one just inside the true gap may be missed. The edges' error also passes into the formation energies of charged states, and of those with a shallow or localised carrier.", "The search didn't go past a charge of +3, at which two O are bonded to each other. Such a state can often take a further hole, so a higher charge may be stable.", "At a charge of +3, some of the holes are in a bond between the host's own O atoms. In r²SCAN the lowest such bond that we found in the perfect crystal, calculated likewise, has its own level (+2/0) 0.56 eV above the valence-band top. To move two of the defect's holes into one far away would cost 0.21 eV at +3. The perfect crystal wasn't tried with several such bonds, which may attract each other, so a level at which a second one forms may still be the host's.", "The formation energies count from the elements at 0 K, and not from a real growth, since a compound that limits that is held out so that predictions can be checked on it. So they don't tell how readily the defect forms, and may be below zero.", "Between the charges +3 and +2 this B's Bader charge changes by only 0.01 e, so the carriers that make that difference probably lie mostly on the host's atoms.", "Between the charges +2 and +1 this B's Bader charge changes by only 0.01 e, so the carriers that make that difference probably lie mostly on the host's atoms.", "Between the charges +1 and −1 this B's Bader charge changes by only 0.01 e, so the carriers that make that difference probably lie mostly on the host's atoms."], "on HSE06": ["Our DFT code then relaxed the perfect cell and six of the defect's structures in HSE06, on the same lattice. The perfect cell's atoms moved by up to 0.02 Å, which gained 0.05 eV, and the defect's structures were given the same moves beforehand. The valence-band top and the gap of 5.53 eV are HSE06's by our DFT code for the crystal's own cell, whose atoms were relaxed likewise, but on a k-mesh and with its symmetry kept. That widened the gap by 0.03 eV.", "At a charge of +3, some of the holes are in a bond between the host's own O atoms. In HSE06 the lowest such bond that we found in the perfect crystal, calculated likewise, has its own level (+2/0) 0.73 eV above the valence-band top. The defect's state in HSE06 lies only 0.11 eV lower than it would with such holes in such bonds far away, so they are taken as the host's, and that method counts no charge from +3 up. Whether a charge more positive than +2 is stable isn't known.", "At each structure's end our DFT code searched for a lower electronic state, with the net spin free. The atoms were held in that search, so it can miss a state that is lower only once they have moved. For the states that count it found none more than 0.03 eV lower.", "With r²SCAN, VASP also relaxed the states that are stable or nearly so in a larger supercell, of 192 atoms whose images lie 14.4 Å apart, and corrected them likewise. That changed their energies by +0.19 eV at +3, +0.05 eV at +2, +0.02 eV at +1, −0.02 eV at 0 and 0.00 eV at −1. HSE06 wasn't run in that cell, and its energies at those charges are given the same changes. A still larger cell might move a level by up to as much again, either way. Any other charge takes the change of the nearest one that was repeated without a trapped carrier. Where its own hole is spread and not trapped, that state takes the change of the one without it.", "As the Fermi level rises through the gap, the defect's charge seems to go from +3 to +2, then +1, then −1. (+3/+2) isn't settled, and came out 0.64 eV above the valence-band top and 4.89 eV below the conduction-band bottom. (+2/+1) lies 0.93 eV above the valence-band top and 4.60 eV below the conduction-band bottom. (+1/−1) lies 1.28 eV above the valence-band top and 4.24 eV below the conduction-band bottom. It takes more than one electron at once (negative U), and there the charge 0 lies 0.32 eV higher.", "Counting from the valence-band top, the study from r²SCAN's energies, in HSE06's gap of 5.50 eV on r²SCAN's structure, has (+3/+2) at 0.50 eV; (+2/+1) at 0.83 eV; (+1/−1) at 1.16 eV.", "At a charge of −1, it has 3 O at 1.37 to 1.40 Å, where Zr had 7 O at 2.04 to 2.29 Å (of which 4 O are now 3.08 to 3.54 Å away), and lies 1.3 Å off the site. At a charge of +1, it has 4 O at 1.47 to 1.53 Å, where Zr had 7 O at 2.04 to 2.29 Å (of which 3 O are now 2.41 to 3.25 Å away), and lies 1.0 Å off the site, and one O atom has moved 1.6 Å towards the defect's site, and two O have formed a bond of 1.46 Å. At a charge of +2, with one unpaired electron and 88% of the atoms' spin on two O, it has 4 O at 1.42 to 1.63 Å, where Zr had 7 O at 2.04 to 2.29 Å (of which 3 O are now 2.39 to 3.28 Å away), and lies 1.2 Å off the site, and one O atom has moved 1.6 Å towards the defect's site, and two O have formed a bond of 1.30 Å. At a charge of +3, it has 3 O at 1.35 to 1.43 Å, where Zr had 7 O at 2.04 to 2.29 Å (of which 4 O are now 3.11 to 4.11 Å away), and lies 1.2 Å off the site, and 2 O atoms have moved 0.9 to 1.2 Å away from the defect's site, and two O have formed a bond of 1.45 Å.", "The defect's own relaxation in HSE06 gained 0.06 eV at +3, 0.16 eV at +2, 0.04 eV at +1, 0.03 eV at 0 and 0.03 eV at −1.", "The following capture's numbers are only for information, and aren't settled, since one of its two states isn't counted as stable. At a charge of 0 the defect can capture an electron from the conduction-band bottom, which frees 4.56 eV. Of that relaxation, 0.29 eV is the correction for the cell's size, mostly for the ions' polarisation beyond it. The motion and its forces are only those within the cell. By the forces that set off that motion, the phonons' mean energy is 58 meV, and so the Huang–Rhys factor is 24. That makes the band 0.67 eV wide at half its height in the cold, and 0.75 eV at 300 K. The two states' parabolas cross 1.8 eV up, which is the classical barrier to capture without light. Any error in HSE06's gap passes into these energies. This capture is at the level (0/−1), 0.97 eV above the valence-band top and 4.56 eV below the conduction-band bottom. That isn't among the levels above, since the state at a charge of 0 misses being stable by 0.32 eV where it comes nearest. In that state, with one unpaired electron and 73% of the atoms' spin on one O, it has 3 O at 1.37 to 1.40 Å, where Zr had 7 O at 2.04 to 2.29 Å (of which 4 O are now 3.11 to 3.53 Å away), and lies 1.3 Å off the site.", "HSE06 often makes so wide a gap too narrow, by a few tenths of an eV or, in the widest, by over 2 eV, so levels may lie further from one edge or both than is given, and one just inside the true gap may be missed.", "The search can miss holes that are trapped on separate anions, and the hybrid was given a further start for them only where its notes say so, on one choice of atoms. So a state with several holes may lie lower than any here, by some tenths of an eV or more, which would move or add levels on the valence band's side."], "on DD-RSH-CAM": ["Our DFT code then relaxed the perfect cell and six of the defect's structures in DD-RSH-CAM, on the same lattice. The perfect cell's atoms moved by up to 0.06 Å, which gained 0.20 eV, and the defect's structures were given the same moves beforehand. The valence-band top and the gap of 6.48 eV are DD-RSH-CAM's by our DFT code for the crystal's own cell, whose atoms were relaxed likewise, but on a k-mesh and with its symmetry kept. That widened the gap by 0.08 eV. DD-RSH-CAM's share of exact exchange falls from 100% at short range to 20% at long range, which is the inverse of the crystal's electronic permittivity, and is half way between at 0.3 Å. Where a band edge is made of d levels whose shell isn't full, DD-RSH-CAM's gap can be far too wide: by 1 to 3 eV in the monoxides from MnO to NiO (Liu et al., 2020, J. Phys.: Condens. Matter 32, 015502). In our tests it is 0.7 eV too wide in TiO₂, whose shell is empty, and in LiCoO₂, whose cobalt has no moment, it is 6.5 eV where HSE06 gives 4.2.", "At a charge of +3, some of the holes are in a bond between the host's own O atoms. The defect's state in DD-RSH-CAM lies only 0.14 eV lower than it would with such holes in such bonds far away, so they are taken as the host's, and that method counts no charge from +3 up. Whether a charge more positive than +2 is stable isn't known.", "At each structure's end our DFT code searched for a lower electronic state, with the net spin free. The atoms were held in that search, so it can miss a state that is lower only once they have moved. For the states that count it found none more than 0.03 eV lower.", "With r²SCAN, VASP also relaxed the states that are stable or nearly so in a larger supercell, of 192 atoms whose images lie 14.4 Å apart, and corrected them likewise. That changed their energies by +0.19 eV at +3, +0.05 eV at +2, +0.02 eV at +1, −0.02 eV at 0 and 0.00 eV at −1. DD-RSH-CAM wasn't run in that cell, and its energies at those charges are given the same changes. A still larger cell might move a level by up to as much again, either way. Any other charge takes the change of the nearest one that was repeated without a trapped carrier. Where its own hole is spread and not trapped, that state takes the change of the one without it.", "As the Fermi level rises through the gap, the defect's charge seems to go from +3 to +2, then +1, then −1. (+3/+2) isn't settled, and came out 1.26 eV above the valence-band top and 5.21 eV below the conduction-band bottom. (+2/+1) lies 1.69 eV above the valence-band top and 4.79 eV below the conduction-band bottom. (+1/−1) lies 1.90 eV above the valence-band top and 4.58 eV below the conduction-band bottom. It takes more than one electron at once (negative U), and there the charge 0 lies 0.11 eV higher.", "Counting from the valence-band top, the study from r²SCAN's energies, in HSE06's gap of 5.5 eV, has (+3/+2) at 0.50 eV; (+2/+1) at 0.83 eV; (+1/−1) at 1.16 eV. That puts (+3/+2) 5.00 eV, (+2/+1) 4.67 eV and (+1/−1) 4.33 eV below HSE06's conduction-band bottom.", "At a charge of −1, it has 3 O at 1.36 to 1.40 Å, where Zr had 7 O at 2.03 to 2.33 Å (of which 4 O are now 3.12 to 3.59 Å away), and lies 1.3 Å off the site. At a charge of +1, it has 4 O at 1.46 to 1.52 Å, where Zr had 7 O at 2.03 to 2.33 Å (of which 3 O are now 2.41 to 3.30 Å away), and lies 1.0 Å off the site, and one O atom has moved 1.6 Å towards the defect's site, and two O have formed a bond of 1.44 Å. At a charge of +3, it has 3 O at 1.34 to 1.42 Å, where Zr had 7 O at 2.03 to 2.33 Å (of which 4 O are now 3.11 to 4.17 Å away), and lies 1.2 Å off the site, and 2 O atoms have moved 1.0 to 1.2 Å away from the defect's site, and two O have formed a bond of 1.43 Å.", "The defect's own relaxation in DD-RSH-CAM gained 0.22 eV at +3, 0.31 eV at +2, 0.14 eV at +1, 0.15 eV at 0 and 0.14 eV at −1.", "The following capture's numbers are only for information, and aren't settled, since one of its two states isn't counted as stable. At a charge of 0 the defect can capture an electron from the conduction-band bottom, which frees 4.69 eV. The atoms then move, by 2.8 amu^½ Å in mass-weighted distance, and give 1.50 eV to phonons, so the emission peaks at 3.20 eV. Of that relaxation, 0.31 eV is the correction for the cell's size, mostly for the ions' polarisation beyond it. The motion and its forces are only those within the cell. By the forces that set off that motion, the phonons' mean energy is 57 meV, and so the Huang–Rhys factor is 26. That makes the band 0.69 eV wide at half its height in the cold, and 0.77 eV at 300 K. The two states' parabolas cross 1.7 eV up, which is the classical barrier to capture without light. Any error in DD-RSH-CAM's gap passes into these energies. This capture is at the level (0/−1), 1.78 eV above the valence-band top and 4.69 eV below the conduction-band bottom. That isn't among the levels above, since the state at a charge of 0 misses being stable by 0.11 eV where it comes nearest. In that state, with one unpaired electron and 81% of the atoms' spin on one O, it has 3 O at 1.36 to 1.39 Å, where Zr had 7 O at 2.03 to 2.33 Å (of which 4 O are now 3.15 to 3.57 Å away), and lies 1.3 Å off the site.", "The search can miss holes that are trapped on separate anions, and the hybrid was given a further start for them only where its notes say so, on one choice of atoms. So a state with several holes may lie lower than any here, by some tenths of an eV or more, which would move or add levels on the valence band's side."]}, "run_times": ["HSE06 single point, with a search for lower states, in our DFT code, 2 runs (96 atoms): 312 to 512 s each on 8 vCPUs (AMD EPYC, Intel Xeon).", "HSE06 relaxation, with a search for lower states, in our DFT code, 7 runs (96 atoms): 405 to 4,202 s each on 8 vCPUs (AMD EPYC, Intel Xeon).", "HSE06 band edges of the host in our DFT code (12 atoms): 16 s on 16 vCPUs (AMD EPYC).", "HSE06 relaxation of the host's own cell in our DFT code (12 atoms): 37 s on 8 vCPUs (AMD EPYC).", "HSE06 band edges of the host in our DFT code (12 atoms): 73 s on 8 vCPUs (Intel Xeon).", "DD-RSH-CAM single point, with a search for lower states, in our DFT code, 2 runs (96 atoms): 373 to 825 s each on 8 vCPUs (AMD EPYC).", "DD-RSH-CAM relaxation, with a search for lower states, in our DFT code, 7 runs (96 atoms): 855 to 3,823 s each on 8 vCPUs (AMD EPYC, Intel Xeon).", "DD-RSH-CAM band edges of the host in our DFT code (12 atoms): 26 s on 16 vCPUs (AMD EPYC).", "DD-RSH-CAM relaxation of the host's own cell in our DFT code (12 atoms): 79 s on 8 vCPUs (AMD EPYC).", "DD-RSH-CAM band edges of the host in our DFT code (12 atoms): 36 s on 8 vCPUs (AMD EPYC).", "HSE06 single point of a reference in our DFT code, 2 runs (2 to 12 atoms): 20 to 41 s each on 8 vCPUs (AMD EPYC).", "r²SCAN single point, with a search for lower states, in our DFT code, 5 runs (96 atoms): 53 to 106 s each on 8 vCPUs (AMD EPYC, Intel Xeon).", "r²SCAN single point of a reference in our DFT code, 2 runs (2 to 12 atoms): 4 to 8 s each on 8 vCPUs (AMD EPYC).", "G₀W₀ of the host in our DFT code (12 atoms): 18 s on 16 vCPUs (AMD EPYC).", "G₀W₀ of a doped supercell in our DFT code, 3 runs (96 atoms): 237 to 360 s each on 16 vCPUs (Intel Xeon)."]}